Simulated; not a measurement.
{"formula": "MgRu2Ge", "space_group": "Cmcm", "property": "Bader charges", "method": {"name": "r²SCAN, with Bader's analysis of the density", "program": "our DFT code", "known_error": "In our tests on over 100 crystals, our DFT code's and VASP's mean charges of an element differed by 0.01 e in the median, and by about 0.3 e at most, in perchlorates, where our DFT code's match a calculation with all the electrons."}, "notes": ["A Bader charge is not an oxidation state: in a salt it's usually smaller, and in an alloy it also counts how the atoms share the space.", "Our own script averages the atoms' charges, and gives any maximum of the density on a bond between two like atoms of a non-metal or metalloid to those atoms.", "Electrons between the atoms, as in an electride, count as an atom's unless the density has a maximum there."], "values": {"mean_charges_e": {"Mg": 1.59, "Ru": -0.84, "Ge": 0.09}, "mean_basin_volumes_Å3": {"Mg": 5.3, "Ru": 19.9, "Ge": 13.9}}, "structure": {"cell": {"a": 3.011, "b": 10.665, "c": 7.353}, "sites": [["Mg", "4c", 0, 0.0258, 0.25], ["Ru", "8f", 0, 0.3644, 0.0225], ["Ge", "4c", 0, 0.7648, 0.25]], "relaxed_in": "r²SCAN", "starting_structure": "a calculated one from the Alexandria database"}, "ground_state": {"method": "r²SCAN", "program": "our DFT code", "energy_above_hull_meV_per_atom": 111, "magnetic_order": "none"}, "run_times": {"this_property": ["Our DFT code, r²SCAN single point with Bader charges (8 atoms, 864 k-points): 61 s on 4 vCPUs (Intel Xeon)."]}}